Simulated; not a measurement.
{"step": "SiH3N(CH3)2* → SiH2N(CH3)2* + H*", "covered_by": "CH3O*, 6 in the cell, or 3.9 a nm²", "face": "NbSi₂(10-12)", "about": "Part of a network of reactions for the thermal atomic layer deposition of NbSi2 on itself. The slab was cut from the crystal at rev-vdW-DF2's lattice (a = 4.810, c = 6.607 Å), and is 7.6 Å thick, with its lowest 52% of atoms held and Si outermost. In rev-vdW-DF2 it had the lowest surface energy, by only 1 to 3%, of 24 endings of 6 low-index faces that aren't polar, each in its smallest cell, at chemical potentials midway between those of the film's equilibria with its two neighbouring solids. In rev-vdW-DF2's tests of this slab with Cl, CO and an adatom, a finer k-mesh than the energies' moved an energy of adsorption by up to 0.006 eV (0.5%), a wider cell (where the site was the same) by 0.01 eV (1.0%), and more held layers by 0.03 eV (2.5%), where the percentages are of those energies' mean size.", "method": "Plane-wave PAW DFT in our DFT code. rev-vdW-DF2 made the structures and vibrations, from starts that learned potentials proposed, and r²SCAN+rVV10, optB88-vdW and RPBE are single points on those structures. optB88-vdW is close kin to rev-vdW-DF2, so their agreement shows little. RPBE has no dispersion, so it binds large fragments too weakly, to the slab and to each other. A star marks what is adsorbed. Energies are electronic, with no zero-point energy unless they say so. PET-MAD ran with D3 dispersion. The slab is Nb27Si60, with its lowest 45 atoms held, in a cell of 1.53 nm² by 25 Å, with a dipole correction. Its k-mesh is 2×2 shifted for structures and 3×3 shifted for energies, which are extrapolated from a Gaussian smearing of 0.2 eV. Each energy had a search for lower electronic states. rev-vdW-DF2's also tested for a magnet, and the other methods have spin only where it found one. In a bond or a structure the slab's atoms are marked (s) and the layer's (l), and z is from the slab's highest atom under the layer alone. Atoms count as bonded within 1.22 times the sum of their covalent radii plus 0.1 Å, and hollows of different stacking aren't told apart. Wavenumbers are with the slab held still, so by the reduced mass the stretch of a bond to one of its atoms is too low, by up to about half where that atom is much the lighter. The layer is held still too, so the stretch of a heavy atom's bond to one of its light atoms can be several times too low. The layer's copies are spectators, and whatever the equation names is added to them. Every structure has that same count, which stay whole on the slab but are arranged anew, and its energy is taken against the layer alone, as its own search arranged it, which needn't be the lowest way. What is added can squeeze the spectators into the rest of a small cell, which can cost more than on a wide face at this coverage. Only a metal atom that is added, bare or in a complex, may bond to spectators, and not if one of its ligands is their like. Any other bond to one counts as another species, and so as another step. Whether such a layer would form, or last at a process's temperature, isn't tested here. Each reactant and product is at its lowest found, in a cell of its own with the whole layer. But SiH3N(CH3)2* was sought by landing the free molecule, so a lower form may lie behind a barrier. A path may pass through such a form, and the values still count from the given one.", "the_layer_alone_in_rev-vdW-DF2": {"copies_by_their_bonds": {"O to 1 Nb and 1 Si": 6}}, "search": "The learned potential PET-MAD began 18 scans and 40 guesses with the bonds half made, tried tops in 96 further arrangements of the spectators, and refined the lowest. DFT tried 3 of its lowest paths, and a lower one may exist. Moves between sites, of the spectators too, are taken to be faster than the step.", "known_errors": ["Against 15 barriers of small molecules on Ru, Rh, Ir and NiAl, derived from measurements (three are those of functionals that match molecular beams, one of them RPBE), the mean absolute error was 0.41 eV (46% of the mean size) in rev-vdW-DF2, 0.50 (55%) in r²SCAN+rVV10, 0.35 (39%) in optB88-vdW and 0.16 (18%) in RPBE. On average rev-vdW-DF2 put the 7 from the gas 0.56 eV (77%) too low, the 5 splittings on the surface 0.29 eV (31%) too low and the 3 recombinations 0.28 eV (22%) too high. In rev-vdW-DF2, 29 differences between them of over 0.2 eV (0.87 on average) were 58% off, and 86% had the right sign. So rev-vdW-DF2 missed our pass mark (0.2 eV and 25%, with differences under 50% off and 85% right in sign). RPBE met it. Trends between faces are barely tested. No measured case had a halogen, a precursor or a large ligand, or was on Mo or a silicide.", "That check is of clean faces. Among spectators only two values were checked, water's binding among O on Ru and CO's barrier to burning among O on Rh (with 0.44 of a layer, against the measured 0.5), and the mean absolute error was 0.18 eV (20% of the mean size) in rev-vdW-DF2, 0.33 (37%) in r²SCAN+rVV10, 0.18 (21%) in optB88-vdW and 0.27 (30%) in RPBE. These are too few for a pass.", "A lower arrangement may exist. A fragment that is no step's reactant has seldom had such a start.", "Of 161 random states and tops on covered faces, a search twice as long from another seed found one lower by over 0.1 eV for 29 (18%), by 1.12 eV at most, and only a higher one for 25. It found one for 1 of the 2 that had none.", "In 14 random cases with no spin in the narrower cells, VASP's r²SCAN+rVV10 gave the saddles' heights over their two ends within 0.008 eV of this program's on average (1.0% of their mean size), and 0.04 eV at worst."], "outcome": "The top is a saddle that was converged on DFT's forces, with a negative curvature along its mode. DFT relaxations from its two sides gave the structures before and after it. Those could stop at 0.05 eV/Å, so either may be a shelf and no true minimum.", "top_above_the_reactants_eV": {"covered": {"rev-vdW-DF2": 0.13, "r²SCAN+rVV10": 0.01, "optB88-vdW": 0.23, "RPBE": -0.01, "range": "0.24 eV, of values near zero (0.22 eV without RPBE)"}, "clean": {"rev-vdW-DF2": 0.06, "r²SCAN+rVV10": 0.06, "optB88-vdW": 0.08, "RPBE": 0.08}}, "top_above_the_free_molecule_eV": {"covered": {"rev-vdW-DF2": -1.06, "r²SCAN+rVV10": -1.14, "optB88-vdW": -0.97, "RPBE": -0.02, "range": "1.12 eV, 140% of their mean size (0.17 eV without RPBE)", "signs": "too near zero to tell"}, "clean": {"rev-vdW-DF2": -1.64, "r²SCAN+rVV10": -1.78, "optB88-vdW": -1.45, "RPBE": -0.47}}, "rise_of_the_top_from_the_clean_face_eV": {"rev-vdW-DF2": 0.58, "r²SCAN+rVV10": 0.64, "optB88-vdW": 0.48, "RPBE": 0.46, "range": "0.18 eV, 33% of their mean size (0.16 eV without RPBE)", "signs": "agree"}, "entrance": "PET-MAD pressed the molecule through the layer onto the slab and lifted it off in several ways, and DFT relaxed only the highest point of the lowest one or two, with the height of its centre held and springs that keep its bonds from stretching far, which can raise it. A point whose layer then moved by over 0.8 Å is passed over, so the easiest way in may be lower. It lay 3.4 Å from the slab, and at -0.29 eV against the free molecule in rev-vdW-DF2. So no clear barrier over the gas was seen, but the potential may hide one further in. The layer moved by up to 0.5 Å in that relaxation, so a point further in may lie higher.", "rates": {"about": "By transition-state theory, at kT/h over the highest in free energy of the top and the two sides, with no tunnelling, diffusion or count of equivalent paths. Where two fragments meet, a constant is per site, and is to be multiplied by both coverages. The adsorbate's atoms vibrate harmonically on a rigid slab, with imaginary modes and those under 50 cm⁻¹ raised to that, which understates the entropy of what is loosely bound. They leave out the layer's own vibrations and the entropy of its arrangements. The products apart have no energy here, so no rise to them is counted.", "°C": [200, 300, 400], "forward": {"rev-vdW-DF2_zero_point_change_to_the_top_eV": -0.05, "rev-vdW-DF2_prefactor_over_the_top_at_300_°C_per_s": "9.5e+12", "log10_rate_constant_per_s": {"rev-vdW-DF2": [12.2, 12.3, 12.5], "r²SCAN+rVV10": [13.0, 13.1, 13.1], "optB88-vdW": [11.0, 11.4, 11.7], "RPBE": [13.0, 13.1, 13.1], "range": [2.0, 1.7, 1.4], "range_without_RPBE": [2.0, 1.7, 1.4]}}, "from_the_gas": {"about": "Of an ideal gas that is trapped at every collision, and then either leaves or takes this step, on 15 sites a nm². It assumes a free way to where the path begins, which may be a ready hole in the layer, so the real chance may be orders of magnitude lower.", "collisions_per_site_and_s_at_10_Pa": [9300.0, 8500.0, 7800.0], "log10_chance_per_collision_if_the_way_in_is_free": {"rev-vdW-DF2": [0.0, 0.0, 0.0], "r²SCAN+rVV10": [0.0, 0.0, 0.0], "optB88-vdW": [0.0, 0.0, 0.0], "RPBE": [-6.4, -6.2, -6.0], "range": [6.4, 6.2, 6.0], "range_without_RPBE": [0.0, 0.0, 0.0]}}}, "in_rev-vdW-DF2": {"apart": {"SiH3N(CH3)2*": "N to 1 Si; Si to 1 Nb and 1 Si; H to 1 Nb"}, "along_the_path": {"before": {"eV_against_the_top_on_the_structures_mesh": 0.0, "parting_Si10–H13_Å": 1.84, "bonded": "N to 1 Si; Si to 2 Nb and 1 Si; H to 1 Nb (×2)"}, "top": {"eV_against_the_top_on_the_structures_mesh": 0.0, "parting_Si10–H13_Å": 1.99, "bonded": "N to 1 Si; Si to 2 Nb and 1 Si; H to 1 Nb (×2)"}, "after": {"eV_against_the_top_on_the_structures_mesh": -0.1, "parting_Si10–H13_Å": 2.76, "bonded": "N to 1 Si; Si to 2 Nb and 1 Si; H to 1 Nb; H to 1 Nb and 1 Si"}}, "at_the_top": {"bonds_to_the_slab_Å": {"N5–Si(s)": [2.01], "Si10–Nb(s)": [2.51, 2.82], "Si10–Si(s)": [2.56], "H12–Nb(s)": [1.98], "H13–Nb(s)": [1.83]}, "own_bonds_Å": {"C1–N5": 1.48, "N5–C6": 1.48, "N5–Si10": 1.89, "Si10–H11": 1.51, "Si10–H12": 1.64}, "bader_charge_e": -0.75, "bader_charges_e": {"C1": 0.29, "N5": -1.48, "C6": 0.29, "Si10": 1.64}, "work_function_eV": {"the_layer_alone": 3.12, "with_it": 3.19}, "wavenumbers_cm-1": "239i 101 119 146 187 201 212 227 304 338 369 419 539 571 589 662 760 892 1014 1073 1105 1145 1205 1272 1379 1403 1408 1423 1426 1442 1447 1681 2045 2911 2924 2973 2996 3012 3039", "to_the_nearest_spectators_Å": ["H13–O(l) 2.44", "H7–O(l) 2.64", "H4–H(l) 3.13"], "structure_Å": "C1 0.00 0.00 2.77; H2 -0.73 0.59 2.21; H3 -0.42 -0.28 3.75; H4 0.90 0.61 2.93; N5 0.35 -1.22 2.01; C6 1.35 -2.00 2.78; H7 2.22 -1.35 2.99; H8 0.91 -2.34 3.73; H9 1.68 -2.87 2.21; Si10 -1.09 -2.19 1.28; H11 -1.89 -2.55 2.50; H12 -1.93 -0.83 0.92; H13 0.20 -3.69 1.09; Si(s) 0.83 -0.98 0.08; Nb(s) -1.57 -0.60 -1.01; Nb(s) -0.21 -3.49 -0.68; O(l) 1.56 -5.59 1.82; O(l) 4.07 -0.98 1.15; H(l) 1.04 3.71 2.48"}}, "doubts": ["Some of these results are doubtful; see the notes after them."], "notes_on_the_results": {"doubts": ["In rev-vdW-DF2 1 of 6 starts of SiH3N(CH3)2* didn't stay as they were. The lowest of those became SiH2N(CH3)2* + H*, 0.20 eV below the given state, which may be short-lived.", "In rev-vdW-DF2 2 of 3 starts of SiH3N(CH3)2* on the clean face didn't stay as they were. The lowest of those became SiH2N(CH3)2* + H*, 0.33 eV below the given state, which may be short-lived.", "On PET-MAD 14 of 112 starts of SiH3N(CH3)2* on the clean face broke up, so it may split as it lands. Its state is only the lowest that stayed whole."]}, "run_times": ["a search for a fragment's layers with the learned potential PET-MAD (197 atoms): 9,747 s on 16 vCPUs (AMD EPYC).", "anneals by molecular dynamics, and relaxations with a learned potential, and not DFT (117 atoms): 45 s on one shared H100.", "relaxations with a learned potential, and not DFT (117 atoms): 1 s on one shared H100.", "rev-vdW-DF2 relaxation of a slab in our DFT code, 5 runs (117 atoms): 162 to 504 s each on 16 vCPUs (AMD EPYC).", "rev-vdW-DF2 single point on a slab in our DFT code, with a search for lower electronic states, 3 runs (117 to 130 atoms): 44 to 436 s each on 16 vCPUs (AMD EPYC, Intel Xeon).", "a search for a fragment's poses with the learned potential PET-MAD (100 atoms): 944 s on 16 vCPUs (AMD EPYC).", "a search for a step's saddles with the learned potential PET-MAD, 2 runs (100 to 130 atoms): 520 to 1,888 s each on 16 vCPUs (AMD EPYC, Intel Xeon).", "a search for a fragment's poses among spectators with the learned potential PET-MAD (130 atoms): 1,370 s on 16 vCPUs (Intel Xeon).", "rev-vdW-DF2 search for a saddle and its ends in our DFT code, with the learned potential PET-MAD choosing the steps (130 atoms): 1,496 s on 16 vCPUs (Intel Xeon).", "r²SCAN+rVV10 single point on a slab in our DFT code, with a search for lower electronic states, 2 runs (117 to 130 atoms): 239 to 254 s each on 16 vCPUs (AMD EPYC, Intel Xeon).", "optB88-vdW single point on a slab in our DFT code, with a search for lower electronic states, 2 runs (117 to 130 atoms): 58 to 78 s each on 16 vCPUs (AMD EPYC).", "RPBE single point on a slab in our DFT code, with a search for lower electronic states, 2 runs (117 to 130 atoms): 66 to 166 s each on 16 vCPUs (AMD EPYC, Intel Xeon).", "rev-vdW-DF2 force constants of an adsorbate by finite differences in our DFT code, 3 runs (130 atoms): 374 to 1,133 s each on 16 vCPUs (AMD EPYC, Intel Xeon)."]}